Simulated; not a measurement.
{"formula": "Co6ZnAs4", "space_group": "P-6m2", "property": "magnetic ordering temperature, exchange couplings and magnons", "method": {"name": "r²SCAN linear response, with a classical Monte Carlo", "program": "The DFT code and UppASD 6.0.2"}, "notes": ["The spins are turned slightly, with all the electrons free to relax, and the energy is mapped on E = −Σ J e·e over pairs of unit vectors, so a positive J favours parallel spins.", "The model leaves out anisotropy, which can hold a collinear order against a small gain.", "The Curie–Weiss temperature is much rougher than an ordering temperature, and can have the wrong sign where couplings compete.", "A coupling's neighbours are the number of such pairs that an atom of its first site has, on average.", "An element's sites are numbered as they come in the structure.", "The remaining notes are on the crystal's structure and ground state.", "r²SCAN puts the magnetic metals Cr, Fe and Co too low in energy beside many of their compounds, so one that has been made can seem unstable, most of all where that element is among its competing phases.", "r²SCAN can give a metal moments that are too large, or that the real one lacks, and can choose the wrong order."], "caution": "Some of these results are doubtful; see the notes after them.", "values": {"curie_temperature_K": null, "mean_field_temperature_K": null, "curie_weiss_temperature_K": 47, "model_keeps_the_order": false, "magnon_bandwidth_meV": null, "mean_spins_with_what_they_induce_μB": {"Co1": 0.65, "Co2": 0.24}, "chief_couplings": [{"pair": "Co1–Co1", "distance_Å": 2.69, "neighbours": 2, "J_meV": 4.03}, {"pair": "Co1–Co1", "distance_Å": 3.42, "neighbours": 2, "J_meV": -5.49}, {"pair": "Co1–Co1", "distance_Å": 5.38, "neighbours": 4, "J_meV": 5.81}, {"pair": "Co1–Co1", "distance_Å": 6.85, "neighbours": 4, "J_meV": -1.22}, {"pair": "Co1–Co1", "distance_Å": 6.85, "neighbours": 2, "J_meV": 0.64}, {"pair": "Co1–Co1", "distance_Å": 6.88, "neighbours": 8, "J_meV": -1.32}, {"pair": "Co1–Co2", "distance_Å": 2.72, "neighbours": 4, "J_meV": 3.0}, {"pair": "Co1–Co2", "distance_Å": 4.28, "neighbours": 4, "J_meV": -0.49}, {"pair": "Co2–Co2", "distance_Å": 2.79, "neighbours": 2, "J_meV": 0.75}, {"pair": "Co2–Co2", "distance_Å": 3.42, "neighbours": 2, "J_meV": -0.83}, {"pair": "Co2–Co2", "distance_Å": 4.05, "neighbours": 2, "J_meV": -0.83}]}, "structure": {"cell": {"a": 6.849, "c": 3.415}, "sites": [["Co", "3j", 0.5358, 0.4642, 0], ["Co", "3k", 0.1973, 0.8027, 0.5], ["Zn", "1a", 0, 0, 0], ["As", "1c", "1/3", "2/3", 0], ["As", "3k", 0.817, 0.183, 0.5]], "relaxed_in": "r²SCAN", "starting_structure": "a calculated one from the Alexandria database"}, "ground_state": {"method": "r²SCAN", "program": "dft", "energy_above_hull_meV_per_atom": 116, "magnetic_order": "ferromagnetic", "kind_of_order_is_decided_in_this_method": false}, "notes_on_the_results": {"notes": ["In this calculation it is a metal.", "All of one atom's couplings add up to: Co1 +17.0, Co2 +7.31 meV. The model fades them out between 12 and 24 Å, and each sum is of the faded ones, though the chief couplings are given whole.", "Cooled in UppASD, the model ends in a spiral with a period of about 11 Å, 3.5 meV per spin below this order. That gain is 36.6% of the cooled state's energy. In that state the Co1–Co1 pairs at 2.69 Å that are parallel in this order have a mean cosine of −0.22, and the Co1–Co1 pairs at 6.88 Å that are parallel in this order have a mean cosine of −0.29.", "In a classical Monte Carlo (UppASD) the cooled state orders at 50 K, against 119 K in mean field. Since that state isn't the collinear order that was calculated, neither of its temperatures is given as a value. Couplings from small turns may not hold so far from the calculated order, so they suggest only that turning some spins would lower it. Moments this small change their size as they turn, which the model leaves out, so the temperatures may be wrong by a factor of two or more.", "The response is on a k-mesh of 960 points, with a smearing of 0.1 eV.", "A metal's distant couplings converge slowly. In our test on 142 metals of up to 16 atoms, by the force theorem, a k-mesh 1.5 times as fine, with the couplings faded out by 36 Å, changed the mean-field temperature by a median 1%. It changed those stiffnesses and magnon speeds that we would give as values by a median 3%, and one in ten by over 14%, and it reversed the order's stability against small turns in 9 of the metals.", "The remaining notes are on the crystal's structure and ground state.", "The magnetic order is undecided, since the lowest states are too close to rank with confidence."]}, "run_times": {"this_property": ["r²SCAN single point (11 atoms, 128 k-points, spin-polarised, light settings): 20 s on 4 vCPUs (Intel Xeon).", "r²SCAN single point with exchange couplings (11 atoms, 960 k-points, spin-polarised): 18 min on 16 vCPUs (Intel Xeon).", "UppASD, classical Heisenberg Monte Carlo temperature scan with the model's ground state (6 spins and 7,476 couplings per cell, supercells of some thousands of spins): 6.5 min on 4 vCPUs (Intel Xeon).", "Together these used 5.3 vCPU-hours."]}}